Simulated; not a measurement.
{"material": "amorphous SiO₂/largely crystalline HfO₂ with an oxide layer of 75% Be and 25% Tb", "family": "dipole layers between amorphous silica and largely crystalline hafnia", "design": {"dopant": "Be", "codopant": "Tb", "share": 25}, "added_cations_1e14_per_cm2": {"Be": 5.44, "Tb": 1.81}, "method": "Learned potentials made this structure. NEP89 quenched the two films, and PET-MAD relaxed them, and then, with every mass set to 25 u, melted the middle of the stack at 5000 K, held it at 3200 K for 4.5 ps, cooled it to 1400 K in 9 ps and then to 100 K, and relaxed it. r²SCAN in our DFT code at 500 eV (PAW, Γ point, dipole correction) then relaxed it for up to 12 steps, towards 0.12 eV/Å. Atoms tagged 0 stayed where the potentials put them, and those tagged 2 moved as one body. The undoped stacks' and crystalline oxides' values were calculated beforehand in our DFT code, with the same PAW files. A threshold shift is the vacuum step of a blank, which is the same stack with a layer of HfO₂, less this stack's. The learned potential is poor for open 4f shells, so it melted Y in place of Tb, and only the DFT relaxation tells the two apart. There Tb is trivalent, with its 4f electrons held in the core, so their levels are left out of the gap.", "check_against_measurements": "This method missed its check: for six elements, differences between mean shifts were 0.32 V off, where 0.25 was allowed and predicting no change gives 0.44. That supports a large change's direction, and not its size. The other quantities are unchecked. No measured shift was compared for Be. No measured shift was compared for Tb.", "limits": "There is no silicon channel, gate metal or fixed charge, and the layer was put at the interface by hand. The potentials have no explicit long-range electrostatics. PET-MAD's energies favour large dipoles more than r²SCAN's do, so it probably exaggerates differences between layers. The slab's free faces can set its gap. The melt's height is fixed by an assumed volume for each oxide, which the added thickness mostly repeats.", "note": "This is one small glass. Its step scatters from glass to glass by 0.6 to 1.2 V, depending on the layer, so only the mean of many is a prediction. A state's shares are as our DFT code divides it among the atoms, and another division would give other shares.", "caution": "Some of these results are doubtful; see the notes after them.", "zero_of_the_shifts": "The blank only adds HfO₂ to HfO₂, which should shift nothing, yet its vacuum step lies 0.26 ± 0.05 V from that of the stack with no layer, for an unknown cause. So the zero of these shifts is unsure by about that much, and those from the blank were mostly more negative than the measured ones. This layer's mean shift is negative from the blank and positive from the stack with no layer, so the calculation doesn't show which way it moves a threshold.", "threshold_shift_of_all_cells_V": {"mean": -0.131, "standard_error": 0.073, "cells": 128, "mean_from_the_stack_with_no_layer": 0.133}, "r2SCAN": {"vacuum_step_hafnia_less_silica_eV": -2.071, "slab_gap_eV": 3.78, "highest_filled_state_shares": {"O": 0.94, "Si": 0.02, "Hf": 0.0, "Be": 0.04, "Tb": 0.0}, "lowest_empty_state_shares": {"O": 0.39, "Si": 0.0, "Hf": 0.6, "Be": 0.0, "Tb": 0.0}, "threshold_shift_V": 0.795, "largest_force_left_eV_per_angstrom": 0.077, "dopants": {"Be": {"effective_coordination_number": 2.89, "oxygen_bond_angstrom": 1.551, "share_of_its_oxygens_on_Si": 0.69, "share_of_its_oxygens_on_Hf": 0.5}, "Tb": {"effective_coordination_number": 6.29, "oxygen_bond_angstrom": 2.316, "share_of_its_oxygens_on_Si": 0.18, "share_of_its_oxygens_on_Hf": 1.0}}, "Si_O_Si_bridges": 40, "oxygens_on_one_Si": 16, "O_O_bonds": 0}, "structure_from_the_learned_potentials": {"cell_angstrom": [10.5, 10.5, 28.0], "elements": "O O O O O O Si O Si Si Si O O O O O Si Si Si O O O O O O Si Si Si O O O Si O O O O Si O O O O Si O O O O Si Si O O Si Si O O Si O O O O O Si Si Si Si O O O Si O O O Si O O Hf O O Hf Hf Hf O O O Hf O O O O Hf O O O Hf O O Hf O O O O Hf O Hf O O Hf O O O O O O Hf Hf Hf O Hf Hf O O O Hf Hf O Hf O O O Hf O Hf O O O O O O O O Hf Hf O O Hf O O Be O Be O O Be Be O O Be Tb O Tb Be O", "tags": "01000110010010111010110110011101111010000110111101110000110000011010101022221112112112212212212122211122122221112211111112221112121121212122221111111111111111111", "positions_angstrom": [[2.609, 7.785, 8.228], [9.181, 6.57, 11.912], [5.663, 5.964, 8.445], [4.306, 8.141, 6.28], [8.296, 1.01, 6.116], [7.079, 4.996, 12.304], [9.016, 2.507, 10.947], [8.242, 5.737, 7.44], [5.286, 4.387, 8.378], [1.102, 6.063, 14.069], [10.488, 8.053, 6.394], [6.395, 3.799, 7.369], [2.576, 8.805, 13.548], [2.153, 3.563, 5.66], [5.375, 3.884, 9.892], [1.158, 9.733, 9.527], [6.212, 4.001, 13.256], [8.825, 5.439, 5.953], [1.25, 8.13, 9.101], [3.838, 4.085, 7.716], [5.003, 1.38, 10.154], [4.962, 4.687, 14.014], [0.274, 1.742, 5.949], [7.483, 2.419, 10.466], [7.605, 0.255, 12.332], [6.728, 1.001, 6.446], [0.624, 3.317, 6.194], [5.269, 8.299, 15.268], [7.7, 6.933, 9.744], [9.697, 0.931, 10.706], [6.477, 1.127, 8.074], [5.684, 0.26, 9.204], [0.059, 5.026, 14.743], [6.475, 9.86, 10.288], [2.728, 0.845, 13.888], [6.797, 8.0, 7.464], [0.879, 3.492, 9.36], [1.538, 8.068, 5.876], [9.853, 0.628, 8.144], [2.889, 5.972, 6.204], [6.051, 10.086, 6.022], [4.013, 5.95, 13.563], [1.296, 1.89, 9.485], [4.785, 4.361, 5.3], [4.896, 10.01, 12.542], [1.834, 4.46, 10.175], [3.638, 10.019, 13.68], [0.331, 0.602, 9.429], [9.567, 6.902, 5.656], [9.864, 3.524, 10.051], [6.361, 9.707, 11.92], [8.158, 7.625, 11.128], [9.976, 4.324, 5.624], [4.895, 9.647, 8.344], [7.15, 6.618, 8.257], [6.222, 2.207, 5.462], [3.565, 5.828, 12.045], [1.092, 7.224, 10.399], [7.487, 4.775, 5.19], [0.604, 3.731, 7.748], [3.409, 4.463, 6.182], [5.507, 8.925, 7.026], [6.265, 3.812, 5.749], [5.877, 2.626, 10.742], [4.894, 7.217, 14.126], [0.049, 7.833, 8.045], [9.184, 2.784, 12.538], [2.859, 7.511, 6.644], [1.014, 5.793, 12.453], [9.984, 9.557, 6.044], [9.091, 8.906, 10.856], [9.77, 0.587, 6.537], [8.877, 3.561, 20.796], [1.884, 8.812, 20.802], [7.127, 10.225, 21.281], [3.627, 1.166, 22.81], [0.138, 4.26, 19.005], [0.119, 0.544, 16.991], [2.061, 3.31, 18.653], [5.379, 2.312, 22.384], [0.478, 7.536, 14.553], [3.93, 2.211, 18.528], [3.632, 8.857, 22.761], [8.861, 8.292, 15.117], [2.661, 5.912, 14.549], [1.88, 6.09, 20.993], [7.13, 6.416, 22.805], [1.919, 7.282, 17.106], [7.129, 4.975, 21.279], [1.88, 3.562, 20.798], [9.304, 9.827, 13.981], [5.382, 3.559, 20.797], [3.628, 10.224, 21.284], [5.242, 4.931, 17.118], [8.879, 8.81, 20.799], [8.757, 4.963, 13.423], [0.13, 6.416, 22.807], [5.377, 0.838, 20.995], [7.129, 1.167, 22.805], [7.429, 3.62, 14.314], [8.725, 1.225, 14.034], [0.102, 7.296, 19.027], [8.878, 2.313, 22.38], [3.63, 3.607, 22.755], [3.694, 7.43, 18.985], [1.881, 7.561, 22.385], [1.879, 0.839, 20.994], [0.128, 1.167, 22.808], [3.631, 6.414, 22.806], [9.128, 1.672, 17.804], [8.735, 4.605, 17.073], [3.622, 4.77, 19.181], [0.129, 10.226, 21.283], [3.629, 4.975, 21.279], [8.893, 8.45, 18.615], [8.879, 9.723, 16.907], [5.381, 3.67, 18.683], [3.541, 6.081, 17.462], [7.117, 4.722, 19.205], [9.122, 7.281, 16.902], [1.44, 1.732, 17.737], [5.38, 7.562, 22.381], [1.879, 2.312, 22.383], [0.128, 8.858, 22.758], [5.359, 8.693, 18.649], [3.477, 10.008, 19.119], [6.814, 2.362, 18.245], [8.879, 0.836, 20.993], [1.775, 8.413, 18.765], [5.377, 8.81, 20.796], [7.288, 0.64, 17.331], [7.294, 9.94, 19.137], [5.38, 6.087, 20.99], [7.412, 1.063, 15.422], [7.126, 8.858, 22.755], [4.534, 9.702, 15.034], [7.129, 3.609, 22.757], [4.862, 7.642, 16.739], [0.126, 3.609, 22.754], [0.129, 4.977, 21.28], [8.88, 7.562, 22.384], [8.88, 6.089, 20.993], [0.253, 9.87, 18.823], [8.691, 3.454, 18.634], [5.653, 2.771, 12.335], [1.249, 9.918, 15.657], [1.499, 8.752, 14.62], [5.344, 10.472, 17.583], [4.132, 0.684, 18.306], [6.932, 8.172, 12.108], [2.13, 4.602, 17.149], [0.194, 6.715, 11.488], [2.259, 5.425, 11.327], [6.87, 8.469, 15.471], [0.006, 1.484, 15.04], [8.779, 10.263, 11.332], [7.146, 6.055, 16.694], [7.019, 7.51, 18.452], [0.177, 5.718, 17.14], [1.423, 0.729, 14.674], [8.178, 6.414, 14.616]]}, "structure_after_r2SCAN": {"cell_angstrom": [10.5, 10.5, 28.0], "elements": "O O O O O O Si O Si Si Si O O O O O Si Si Si O O O O O O Si Si Si O O O Si O O O O Si O O O O Si O O O O Si Si O O Si Si O O Si O O O O O Si Si Si Si O O O Si O O O Si O O Hf O O Hf Hf Hf O O O Hf O O O O Hf O O O Hf O O Hf O O O O Hf O Hf O O Hf O O O O O O Hf Hf Hf O Hf Hf O O O Hf Hf O Hf O O O Hf O Hf O O O O O O O O Hf Hf O O Hf O O Be O Be O O Be Be O O Be Tb O Tb Be O", "tags": "01000110010010111010110110011101111010000110111101110000110000011010101022221112112112212212212122211122122221112211111112221112121121212122221111111111111111111", "positions_angstrom": [[2.609, 7.785, 8.228], [9.342, 6.429, 11.781], [5.663, 5.964, 8.445], [4.306, 8.141, 6.28], [8.296, 1.01, 6.116], [7.278, 4.744, 12.116], [9.102, 2.386, 10.911], [8.242, 5.737, 7.44], [5.286, 4.387, 8.378], [1.306, 5.804, 13.882], [10.488, 8.053, 6.394], [6.395, 3.799, 7.369], [2.79, 8.572, 13.256], [2.153, 3.563, 5.66], [5.443, 3.798, 9.866], [1.233, 9.715, 9.482], [6.389, 3.88, 13.178], [8.825, 5.439, 5.953], [1.265, 8.113, 9.086], [3.838, 4.085, 7.716], [5.077, 1.288, 10.196], [5.103, 4.56, 13.861], [0.274, 1.742, 5.949], [7.588, 2.311, 10.396], [7.826, 0.104, 12.241], [6.728, 1.001, 6.446], [0.624, 3.317, 6.194], [5.538, 7.998, 15.069], [7.758, 6.843, 9.717], [9.827, 0.85, 10.67], [6.477, 1.127, 8.074], [5.743, 0.21, 9.198], [0.271, 4.762, 14.554], [6.625, 9.792, 10.203], [2.986, 0.598, 13.8], [6.797, 8.0, 7.464], [0.954, 3.434, 9.312], [1.538, 8.068, 5.876], [9.853, 0.628, 8.144], [2.889, 5.972, 6.204], [6.051, 10.086, 6.022], [4.206, 5.821, 13.327], [1.386, 1.843, 9.387], [4.785, 4.361, 5.3], [5.128, 9.86, 12.48], [1.975, 4.39, 10.03], [3.853, 9.758, 13.556], [0.41, 0.57, 9.362], [9.567, 6.902, 5.656], [9.984, 3.455, 10.109], [6.567, 9.586, 11.831], [8.335, 7.524, 11.039], [9.976, 4.324, 5.624], [4.895, 9.647, 8.344], [7.15, 6.618, 8.257], [6.222, 2.207, 5.462], [3.748, 5.685, 11.82], [1.187, 7.194, 10.371], [7.487, 4.775, 5.19], [0.604, 3.731, 7.748], [3.409, 4.463, 6.182], [5.507, 8.925, 7.026], [6.265, 3.812, 5.749], [5.984, 2.542, 10.705], [5.154, 7.062, 13.803], [0.049, 7.833, 8.045], [9.279, 2.611, 12.521], [2.859, 7.511, 6.644], [1.164, 5.537, 12.272], [9.984, 9.557, 6.044], [9.26, 8.79, 10.71], [9.77, 0.587, 6.537], [9.22, 2.861, 20.543], [2.227, 8.112, 20.55], [7.471, 9.525, 21.029], [3.971, 0.466, 22.557], [0.481, 3.651, 18.783], [0.444, -0.012, 16.858], [2.41, 2.731, 18.405], [5.722, 1.613, 22.131], [0.676, 7.274, 14.281], [4.263, 1.587, 18.283], [3.976, 8.157, 22.508], [9.102, 7.964, 14.932], [2.871, 5.72, 14.325], [2.224, 5.39, 20.741], [7.473, 5.716, 22.553], [2.26, 6.71, 16.846], [7.472, 4.275, 21.027], [2.223, 2.862, 20.546], [9.586, 9.506, 13.791], [5.726, 2.859, 20.544], [3.972, 9.525, 21.032], [5.569, 4.318, 16.87], [9.222, 8.11, 20.547], [8.977, 4.778, 13.166], [0.474, 5.716, 22.555], [5.721, 0.138, 20.743], [7.473, 0.467, 22.553], [7.547, 3.698, 14.338], [9.084, 0.896, 13.915], [0.432, 6.671, 18.749], [9.222, 1.613, 22.128], [3.974, 2.908, 22.502], [4.052, 6.785, 18.705], [2.225, 6.861, 22.133], [2.223, 0.14, 20.742], [0.472, 0.468, 22.555], [3.974, 5.714, 22.553], [9.432, 1.022, 17.673], [9.104, 3.949, 16.822], [3.963, 4.147, 18.924], [0.473, 9.526, 21.031], [3.973, 4.275, 21.027], [9.199, 7.794, 18.358], [9.216, 9.16, 16.702], [5.712, 3.038, 18.421], [3.892, 5.479, 17.158], [7.451, 4.067, 18.959], [9.406, 6.707, 16.611], [1.802, 1.112, 17.587], [5.723, 6.862, 22.129], [2.223, 1.612, 22.131], [0.472, 8.158, 22.506], [5.722, 8.036, 18.388], [3.787, 9.364, 18.87], [7.136, 1.726, 18.011], [9.222, 0.137, 20.74], [2.135, 7.798, 18.509], [5.721, 8.11, 20.544], [7.581, 0.019, 17.079], [7.629, 9.269, 18.888], [5.723, 5.387, 20.738], [7.777, 0.8, 15.279], [7.47, 8.158, 22.503], [4.648, 9.335, 14.946], [7.473, 2.909, 22.505], [5.213, 7.096, 16.431], [0.47, 2.909, 22.502], [0.472, 4.277, 21.028], [9.223, 6.862, 22.132], [9.224, 5.389, 20.741], [0.595, 9.239, 18.604], [9.019, 2.825, 18.401], [5.836, 2.614, 12.317], [1.543, 9.513, 15.44], [1.719, 8.454, 14.315], [5.668, 9.855, 17.388], [4.439, 0.057, 18.074], [7.138, 8.06, 12.033], [2.471, 4.018, 16.887], [0.35, 6.548, 11.39], [2.424, 5.276, 11.18], [7.109, 8.382, 15.269], [0.32, 1.128, 14.958], [8.953, 10.132, 11.217], [7.508, 5.329, 16.313], [7.343, 6.845, 18.173], [0.499, 5.153, 16.94], [1.708, 0.413, 14.582], [8.336, 6.198, 14.35]]}, "notes_on_the_results": {"known_limit": "Where our DFT code holds a lanthanide's 4f shell in the core, it uses pslibrary's PAW files with an added f projector. That projector was set by agreement with VASP, so a repeat in VASP isn't wholly independent. "}, "run_times": ["melt and quench of 2 cells with the learned potential PET-MAD, 64 runs (161 atoms): 2,638 to 6,477 s each on 4 vCPUs (AMD EPYC, Intel Xeon).", "r²SCAN relaxation in our DFT code, 128 runs (161 atoms): 132 to 972 s each on 16 vCPUs (AMD EPYC, Intel Xeon).", "HSE06 single point in our DFT code, 4 runs (161 atoms): 801 to 875 s each on 16 vCPUs (AMD EPYC, Intel Xeon)."]}